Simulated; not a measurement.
{"material": "CoAl(110) on Ta-ended TaN(10−11) (tungsten carbide structure)", "family": "metal films on conducting carbides and nitrides", "design": {"metal": "CoAl(110)", "substrate": "theta-TaN(10-11):Ta"}, "interface": "CoAl(110) on Ta-ended TaN(10−11) (tungsten carbide structure)", "metal_structure": "caesium chloride", "model": "A clean film on a clean face, at 0 K. It is strained to a common cell with at least six of its atoms to a layer, and never to a smaller one or a multiple of that, even where the two lattices match, so it usually meets the face at many different sites. The work of adhesion is the work to part them, or twice the metal's surface energy if that is less. The contact angle follows from it by the Young–Dupré equation.", "method": "r²SCAN+rVV10 with PAW at 450 eV, in the DFT code. The learned potential PET-MAD searched for the face's reconstruction and the film's placing, and DFT relaxed the lowest that it found, with the ceramic's lower half held and the film's outer layers rigid. There is no dipole correction. Each material's crystal and surface energy, and an insulator's band edges, were calculated once beforehand, and aren't among this design's timed runs.", "check_against_measurements": {"summary": "The work of adhesion was compared with published wetting, mostly read at second hand (Samsonov 1980, Xiao 1996, Nicholas 1998, Frage 2002, and others). Nearly all is of liquid drops, whose works were divided by 0.78, the median ratio of the liquids' measured tensions to the calculated surface energies. Only six pairs on these crystals were scored, too few for a verdict. Changes between Ag, Cu, Co and Ni on TiN were 0.89 J/m² off, against 1.68 for predicting none. The one change of substrate was 2.7 J/m² off, against a single doubtful angle for Co on ZrN, so the least change is supported only for a change of metal. On TiN and TiC, Ag, Cu, Co and Sn came out 0.5 to 1.2 J/m² too high. Pairs that reacted in the laboratory or were disputed were left out, though some are allowed here, such as Co on TiC. The angle was not scored, and the height is unchecked. Those six are all on the rock salt structure. Two that were found later, Cu on Mo₂C and Ag on Ti₂SnC, were missed by 0.1 and 0.2 J/m². The second was calculated to wet fully, so its value is just twice silver's surface energy. The other structures are unchecked, as are films of Sb, Bi and compounds.", "properties": {"work of adhesion": {"bar": "missed, with an error in a change of 1.30 J/m² where at most 0.45 was allowed, on 4 independent changes where 8 were needed", "least_change_taken_as_resolved": "1.5 J/m²"}}}, "warnings": ["This face's ending names its highest atoms, or an ionic crystal's highest cation, which needn't make up its whole outer plane.", "The film is perfectly ordered, and none of its elements is let gather at a face. Its contact angle is only formal."], "work_of_adhesion_J_per_m2": 4.11, "work_to_part_J_per_m2": 4.11, "work_to_part_before_sides_relax_J_per_m2": 4.75, "work_to_part_by_PET_MAD_J_per_m2": 3.47, "given_back_as_sides_relax_J_per_m2": {"film": 0.5, "ceramic": 0.14}, "contact_angle_degrees": 57, "metal_surface_energy_J_per_m2": 2.67, "ceramic_surface_energy_mean_of_both_faces_J_per_m2": 3.71, "first_layer_above_highest_ceramic_atom_angstrom": 2.25, "first_layer_to_nearest_ceramic_atom": {"Al–N": {"least_angstrom": 2.76, "mean_angstrom": 3.16, "film_atoms": 4, "film_atoms_near_the_least": 2, "near_means_within_angstrom": 0.35}, "Al–Ta": {"least_angstrom": 2.59, "mean_angstrom": 2.79, "film_atoms": 4, "film_atoms_near_the_least": 3, "near_means_within_angstrom": 0.35}, "Co–N": {"least_angstrom": 2.25, "mean_angstrom": 3.02, "film_atoms": 4, "film_atoms_near_the_least": 1, "near_means_within_angstrom": 0.35}, "Co–Ta": {"least_angstrom": 2.44, "mean_angstrom": 2.65, "film_atoms": 4, "film_atoms_near_the_least": 2, "near_means_within_angstrom": 0.35}}, "in_the_top_angstrom_of_a_cell_of_the_bare_face": "1 Ta and 1 N", "area_angstrom2": 45.0, "film_principal_strains": [0.0357, -0.033], "angle_as_laid_between_film_shortest_in_plane_bond_and_face_shortest_repeat_degrees": 11.4, "k_mesh": [5, 3, 1], "crystals": ["TaN is indexed in P-6m2, with a = 2.930 Å, c = 2.880 Å, as DFT relaxed it. It started from the Crystallography Open Database's entry 1538016, which PET-MAD relaxed first.", "CoAl is indexed in Pm-3m, with a = 2.818 Å, as DFT relaxed it. It started from the Materials Project's entry mp-284, which PET-MAD relaxed first."], "structure_relaxed_by_PET_MAD": {"cell_angstrom": [[-5.153, -2.737, 0.0], [6.127, -5.474, 0.0], [0.0, 0.0, 27.187]], "elements": ["N", "N", "N", "N", "Ta", "Ta", "Ta", "Ta", "N", "N", "N", "N", "Ta", "Ta", "Ta", "Ta", "N", "N", "N", "N", "Ta", "Ta", "Ta", "Ta", "N", "N", "N", "N", "Ta", "Ta", "Ta", "Ta", "N", "N", "N", "N", "Ta", "Ta", "Ta", "Ta", "Al", "Al", "Al", "Al", "Co", "Co", "Co", "Co", "Al", "Al", "Al", "Al", "Co", "Co", "Co", "Co", "Al", "Al", "Al", "Al", "Co", "Co", "Co", "Co", "Al", "Al", "Al", "Al", "Co", "Co", "Co", "Co"], "positions_angstrom": [[-0.085, -3.107, 5.5], [-4.193, -3.107, 5.5], [2.979, -5.844, 5.5], [-1.13, -5.844, 5.5], [2.152, -3.96, 5.764], [-1.956, -3.96, 5.764], [-0.912, -1.223, 5.764], [1.107, -6.698, 5.764], [1.076, -5.117, 7.324], [2.121, -2.38, 7.324], [-1.988, -2.38, 7.324], [5.184, -5.117, 7.324], [0.06, -3.16, 7.636], [-4.048, -3.16, 7.636], [3.124, -5.898, 7.636], [-0.984, -5.898, 7.636], [-0.939, -4.346, 9.235], [0.106, -1.608, 9.235], [2.125, -7.083, 9.235], [3.169, -4.346, 9.235], [1.125, -5.135, 9.544], [2.16, -2.393, 9.55], [-1.942, -2.389, 9.556], [5.236, -5.137, 9.558], [1.17, -3.577, 11.121], [-2.949, -3.574, 11.174], [4.238, -6.331, 11.148], [0.13, -6.323, 11.133], [-0.887, -4.356, 11.443], [0.159, -1.63, 11.501], [2.172, -7.101, 11.499], [3.209, -4.364, 11.455], [-0.791, -2.831, 12.971], [-4.91, -2.822, 13.098], [2.237, -5.563, 12.946], [-1.865, -5.555, 12.88], [1.208, -3.663, 13.422], [-2.833, -3.64, 13.413], [4.264, -6.3, 13.445], [0.111, -6.321, 13.373], [-2.792, -3.741, 15.988], [-1.125, -7.184, 15.685], [-5.451, -5.127, 15.598], [-3.531, -8.475, 15.642], [-4.978, -2.687, 15.311], [-3.266, -6.04, 15.764], [-7.592, -4.153, 15.755], [-0.582, -4.805, 15.66], [-3.742, -2.03, 17.71], [-1.9, -5.458, 17.726], [-6.262, -3.385, 17.652], [-4.519, -6.829, 17.684], [-4.135, -4.434, 17.766], [-2.33, -7.852, 17.71], [-6.656, -5.77, 17.78], [0.253, -6.488, 17.684], [-2.816, -3.743, 19.695], [-1.041, -7.164, 19.695], [-5.393, -5.111, 19.695], [-3.617, -8.533, 19.695], [-4.992, -2.716, 19.695], [-3.217, -6.138, 19.695], [-7.569, -4.085, 19.695], [-0.64, -4.769, 19.695], [-3.704, -2.032, 21.687], [-1.928, -5.453, 21.687], [-6.28, -3.4, 21.687], [-4.505, -6.822, 21.687], [-4.104, -4.427, 21.687], [-2.329, -7.848, 21.687], [-6.681, -5.796, 21.687], [0.248, -6.48, 21.687]]}, "structure_relaxed_by_DFT": {"cell_angstrom": [[-5.153, -2.737, 0.0], [6.127, -5.474, 0.0], [0.0, 0.0, 27.187]], "elements": ["N", "N", "N", "N", "Ta", "Ta", "Ta", "Ta", "N", "N", "N", "N", "Ta", "Ta", "Ta", "Ta", "N", "N", "N", "N", "Ta", "Ta", "Ta", "Ta", "N", "N", "N", "N", "Ta", "Ta", "Ta", "Ta", "N", "N", "N", "N", "Ta", "Ta", "Ta", "Ta", "Al", "Al", "Al", "Al", "Co", "Co", "Co", "Co", "Al", "Al", "Al", "Al", "Co", "Co", "Co", "Co", "Al", "Al", "Al", "Al", "Co", "Co", "Co", "Co", "Al", "Al", "Al", "Al", "Co", "Co", "Co", "Co"], "positions_angstrom": [[-0.085, -3.107, 5.5], [-4.193, -3.107, 5.5], [2.979, -5.844, 5.5], [-1.13, -5.844, 5.5], [2.152, -3.96, 5.764], [-1.956, -3.96, 5.764], [-0.912, -1.223, 5.764], [1.107, -6.698, 5.764], [1.076, -5.117, 7.324], [2.121, -2.38, 7.324], [-1.988, -2.38, 7.324], [5.184, -5.117, 7.324], [0.06, -3.16, 7.636], [-4.048, -3.16, 7.636], [3.124, -5.898, 7.636], [-0.984, -5.898, 7.636], [-0.939, -4.346, 9.235], [0.106, -1.608, 9.235], [2.125, -7.083, 9.235], [3.169, -4.346, 9.235], [1.117, -5.133, 9.544], [2.159, -2.392, 9.547], [-1.948, -2.39, 9.556], [5.229, -5.138, 9.557], [1.163, -3.576, 11.114], [-2.947, -3.576, 11.144], [4.227, -6.328, 11.149], [0.12, -6.327, 11.131], [-0.89, -4.357, 11.439], [0.156, -1.627, 11.49], [2.158, -7.112, 11.491], [3.2, -4.364, 11.453], [-0.806, -2.819, 12.955], [-4.934, -2.828, 13.09], [2.204, -5.565, 12.936], [-1.88, -5.55, 12.864], [1.194, -3.652, 13.408], [-2.842, -3.637, 13.394], [4.244, -6.328, 13.43], [0.096, -6.31, 13.373], [-2.766, -3.735, 15.981], [-1.1, -7.19, 15.73], [-5.446, -5.131, 15.638], [-3.502, -8.465, 15.642], [-4.974, -2.679, 15.335], [-3.256, -6.031, 15.735], [-7.573, -4.143, 15.744], [-0.555, -4.8, 15.645], [-3.722, -2.029, 17.707], [-1.886, -5.455, 17.72], [-6.25, -3.385, 17.658], [-4.498, -6.827, 17.678], [-4.118, -4.428, 17.756], [-2.317, -7.85, 17.719], [-6.64, -5.777, 17.776], [0.273, -6.484, 17.68], [-2.802, -3.741, 19.699], [-1.027, -7.162, 19.699], [-5.379, -5.109, 19.699], [-3.604, -8.531, 19.699], [-4.978, -2.714, 19.699], [-3.203, -6.136, 19.699], [-7.555, -4.083, 19.699], [-0.626, -4.767, 19.699], [-3.69, -2.03, 21.691], [-1.915, -5.451, 21.691], [-6.267, -3.398, 21.691], [-4.491, -6.82, 21.691], [-4.091, -4.425, 21.691], [-2.315, -7.846, 21.691], [-6.667, -5.794, 21.691], [0.261, -6.478, 21.691]]}, "run_times": ["search of a film's placings with PET-MAD (72 atoms): 59 s on 16 vCPUs (AMD EPYC).", "r²SCAN+rVV10 relaxation of a slab, 5 runs (32 to 72 atoms): 26 to 116 s each on 16 vCPUs (AMD EPYC)."]}